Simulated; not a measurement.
{"formula": "Ba7Ti2Nb4O21", "space_group": "R-3m", "property": "lattice thermal conductivity", "of": {"temperature_K": 600}, "method": {"name": "the phonons' Boltzmann equation with three-phonon, four-phonon and isotope scattering, and wave-like tunnelling between branches, on forces from r²SCAN", "program": "The DFT code, phono3py 4.13 and FourPhonon 1.3, with our own scripts for the force constants", "known_error": "In our test of r²SCAN near 300 K on 7 crystals with such strongly damped phonons, it was typically a factor of 1.4 from the measured value, and mostly too low."}, "notes": ["The crystal is taken as perfectly ordered, and any mixing of its elements on one kind of site, as in a solid solution, would usually lower the conductivity, and greatly if their masses differ widely.", "The conductivity is a mean over directions, for the perfect lattice as it is at 0 K, whether or not that survives to this temperature.", "The force constants were fitted to the forces in 44 randomly displaced supercells, with Born charges found by perturbation theory with r²SCAN.", "The strongest bonds set the cubic forces' share, which says little of a loosely held atom.", "The carriers' medians are weighted by the heat that each mode carries, and that of the free path needn't be the product of the other two. These medians follow whichever modes still carry the heat, so more scattering can raise them.", "Branches are counted from the lowest at each wavevector.", "The phonons' mesh has 147 wavevectors, and a listed mode's share of the heat is that of all its equivalent wavevectors together. The modes nearest Γ also stand for the longer waves that the mesh misses, so their shares, and those of the lowest frequencies, depend on the mesh.", "Tunnelling between branches is in the conductivity, and is left out of the shares of the heat and of the medians.", "An element's sites are numbered in the order in which the structure lists them.", "Wavevectors q are in the reciprocal axes of the conventional cell.", "The remaining notes are on the crystal's structure and ground state.", "In a wide-gap oxide of Ti, V, Nb, Ta, Mo or W, the gap in r²SCAN is typically 0 to 15% below the measured edge of absorption, by our tests."], "caution": "Some of these results are doubtful; see the notes after them.", "values": {"conductivity_W_per_m_K": 2.0, "conductivity_by_axis_W_per_m_K": {"a": 2.1, "b": 2.1, "c": 1.7}, "isotopically_pure_conductivity_W_per_m_K": 2.0, "conductivity_in_100_nm_grains_W_per_m_K": 1.8, "conductivity_by_axis_within_one_100_nm_grain_W_per_m_K": {"a": 1.9, "b": 1.9, "c": 1.4}, "frequency_below_which_heat_is_carried_in_100_nm_grains_cm-1": {"50%": 62, "90%": 303}, "percent_of_heat_by_the_lowest_three_branches_in_100_nm_grains": 41, "lattice_thermal_diffusivity_mm2_per_s": 0.71, "isochoric_heat_capacity_MJ_per_m3_K": 2.77, "heat_carriers": {"median_free_path_nm": 11, "median_speed_km_per_s": 2.7, "median_lifetime_ps": 3.8, "percent_of_heat_capacity_that_carries_half_the_heat": 0.47}, "frequency_below_which_heat_is_carried_cm-1": {"50%": 55, "90%": 247}, "percent_of_heat_by_frequency_cm-1": {"0 to 50": 44, "50 to 100": 33, "100 to 150": 5, "150 to 200": 6, "200 to 250": 2, "250 to 300": 1, "300 to 350": 3, "over 350": 5}, "percent_of_heat_by_branch": {"1": 14, "2": 20, "3": 9, "4": 8, "5": 14, "6": 4, "7 to 102": 30}, "modes_that_carry_the_most_heat": [{"branch": 5, "at": "q = (0, 0, 1)", "equivalent_wavevectors": 2, "frequency_cm-1": 38, "speed_km_per_s": 5.2, "lifetime_ps": 20, "percent_of_heat": 8.1}, {"branch": 2, "at": "q = (1/7, 0, 0)", "equivalent_wavevectors": 6, "frequency_cm-1": 32, "speed_km_per_s": 3.3, "lifetime_ps": 8.5, "percent_of_heat": 5.7}, {"branch": 1, "at": "q = (1/7, 0, 0)", "equivalent_wavevectors": 6, "frequency_cm-1": 26, "speed_km_per_s": 3.4, "lifetime_ps": 8.1, "percent_of_heat": 5.5}, {"branch": 2, "at": "q = (1/7, 0, 1)", "equivalent_wavevectors": 6, "frequency_cm-1": 34, "speed_km_per_s": 3.2, "lifetime_ps": 10.0, "percent_of_heat": 4.9}, {"branch": 2, "at": "q = (0, 1/7, 1)", "equivalent_wavevectors": 6, "frequency_cm-1": 40, "speed_km_per_s": 3.1, "lifetime_ps": 10, "percent_of_heat": 4.7}, {"branch": 3, "at": "q = (0, 1/7, 1)", "equivalent_wavevectors": 6, "frequency_cm-1": 44, "speed_km_per_s": 3.4, "lifetime_ps": 7.5, "percent_of_heat": 4.3}, {"branch": 4, "at": "q = (1/7, 0, 0)", "equivalent_wavevectors": 6, "frequency_cm-1": 55, "speed_km_per_s": 3.9, "lifetime_ps": 3.8, "percent_of_heat": 3.5}, {"branch": 5, "at": "q = (0, 1/7, 1)", "equivalent_wavevectors": 6, "frequency_cm-1": 58, "speed_km_per_s": 4.0, "lifetime_ps": 4.3, "percent_of_heat": 3.3}], "heat_capacity_weighted_anharmonic_linewidth_percent_of_frequency": 5.4, "cubic_forces_at_classical_thermal_displacements_percent_of_harmonic": 22, "four_phonon_percent_of_heat_carrying_phonons_scattering": 13, "tunnelling_percent_of_conductivity": 39}, "structure": {"cell": {"a": 5.775, "c": 49.599}, "sites": [["Ba", "3a", 0, 0, 0], ["Ba", "6c", 0, 0, 0.1497], ["Ba", "6c", 0, 0, 0.236], ["Ba", "6c", 0, 0, 0.3817], ["Ti", "6c", 0, 0, 0.0749], ["Nb", "6c", 0, 0, 0.3079], ["Nb", "6c", 0, 0, 0.4559], ["O", "9e", 0.5, 0, 0], ["O", "18h", 0.1626, 0.8374, 0.0927], ["O", "18h", 0.1636, 0.8364, 0.4729], ["O", "18h", 0.1642, 0.8358, 0.7128]], "relaxed_in": "r²SCAN", "starting_structure": "a calculated one from the Materials Project"}, "ground_state": {"method": "r²SCAN", "program": "dft", "energy_above_hull_meV_per_atom": 1, "magnetic_order": "none"}, "notes_on_the_results": {"notes": ["The conductivity would be 10% higher without four-phonon scattering, and 1% lower in the relaxation-time approximation.", "Our own correction for the longest sound waves, which phono3py's mesh samples poorly, gives 11% of the conductivity.", "The grains' walls are taken to scatter every phonon. The conductivity in grains includes 0.77 W/(m K) of tunnelling, which was calculated again with the walls' scattering added to the modes' widths. The values by axis within one grain include tunnelling.", "Tunnelling isn't calculated again for the mean values without four-phonon scattering and with one isotope of each element, but is held at 0.78 W/(m K).", "By the fitted force constants, the lowest optical mode at Γ is 51 cm⁻¹, moving the atoms mostly perpendicular to c, with 66% of its kinetic energy on Ba (37% on Ba2 and 14% on Ba1), 20% on Nb (11% on Nb1) and 14% on O; and the lowest mode of the waves that double the cell, at q = (0, 0, 3/2), is 26 cm⁻¹, moving the atoms mostly perpendicular to c, with 51% of its kinetic energy on Ba (25% on Ba4 and 15% on Ba1), 23% on O and 21% on Nb (18% on Nb1). Under 40 cm⁻¹ the fit can be off by tens of cm⁻¹, and can hide a weak instability. A mode can be low because its atoms are heavy, so these shares needn't show which atom is held most loosely.", "At 600 K its phonons are strongly damped. Heat then also shifts their frequencies, which is left out, and can change the value by a third or more.", "A separate calculation of its harmonic spectrum, by frozen waves, found no imaginary mode at its own wavevectors."]}, "run_times": {"this_property": ["Drawing of randomly displaced supercells: 3 s on 4 vCPUs (AMD EPYC).", "r²SCAN single point, 48 runs: from 12 s (102 atoms, 3 k-points) to 41 s (170 atoms, 4 k-points) on 16 vCPUs (AMD EPYC), summing to 20 min.", "r²SCAN DFPT permittivity and Born charges with their ground state (34 atoms, 25 k-points, further k-points of its own for the field's response): 42 s on 16 vCPUs (AMD EPYC).", "phono3py and FourPhonon, phonon Boltzmann transport with three-phonon scattering and randomly sampled four-phonon processes, after a fit of force constants to given forces (34 atoms, 147 three-phonon q-points): 7.3 min on 16 vCPUs (AMD EPYC).", "Together these used 7.6 vCPU-hours."]}}